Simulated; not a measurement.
{"material": "amorphous Nb₂Sr₂O₇ on 4H-SiC", "family": "amorphous insulators on GaN and silicon carbide", "design": {"channel": "4H-SiC", "host": "Sr", "guest": "Nb", "share": 0.5, "nitrogen": 0}, "what": "one periodic stack of amorphous Nb₂Sr₂O₇ and 4H-SiC(0001), with two interfaces", "formula": "Nb16Sr16C120H24O68Si120", "method": "Quenched from the melt with the learned potential PET-MAD, and partly relaxed in r²SCAN with the channel's inner planes held. The barriers use this stack's line-up, HSE06 edges for the channel, and dielectric-dependent PBE0 edges for the vibrating glass. The channel is two mirrored halves, whose backs are capped with hydrogen and face each other across a gap.", "check_against_measurements": {"summary": "Barriers for holes were compared with 18 photoemission values from three groups, mostly of simple oxides on GaN. A change of insulator within one group's values was 0.63 eV off, against 1.03 eV for predicting no change, but among the metal oxides alone it was hardly better than predicting no change. Barriers for electrons failed the same check (1.6 eV off, no better than no change), and oxynitrides, the interface's own dipole and the other properties are unchecked.", "properties": {"barrier for holes": {"bar": "missed, with an error in a change of 0.63 eV, where 0.5 was allowed and predicting no change gives 1.03", "least_change_taken_as_resolved": "0.65 eV"}}, "failed": {"barrier for electrons": "an error in a change of 1.63 eV, against a bar of 0.50 and 1.60 for predicting no change"}}, "known_limit": "Against 12 measured cases on GaN and SiC, ten of this method's conduction edges were within about 0.8 eV, as often high as low. MgO's was about 3 eV too low, and that of an oxide of Al and Ti 1.5 eV too high. So a change in the barrier for electrons between insulators was no better than predicting none.", "caveats": ["By our own rule, a cell is partly crystallised if its cations' strongest Bragg peak is over half a perfect crystal's. Glassy ones have 0.15 to 0.4 of it, and some lie between.", "The hybrid's gaps of these glasses can miss those of real films by about 2 eV either way. Silica's is 9.9 eV against a measured 8.9 (Afanas'ev and Stesmans, 2000), and MgO's barriers on GaN are 2.3 eV for holes and 0.1 for electrons, against a measured 1.2 and 2.8 (Supardan and colleagues, 2019)."], "quench_ps": 13.8, "partly_crystallised": false, "strongest_bragg_peak_of_the_cations": 0.233, "barriers_ev": {"electrons": 0.269, "holes": 2.499}, "r2scan_gap_at_one_k_point_ev": 1.239, "largest_force_left_ev_angstrom": 0.34, "structure_from_learned_potential": {"lattice_angstrom": [[9.228, 5.328, 0.0], [-9.228, 5.328, 0.0], [0.0, 0.0, 47.467]], "sites_fractional": [["Si", 0.001, 0.504, 0.5798], ["Si", 0.1742, 0.8367, 0.5787], ["Si", 0.0037, 0.9964, 0.5802], ["Si", 0.1642, 0.3337, 0.579], ["Si", 0.3328, 0.6663, 0.5778], ["Si", 0.3355, 0.1703, 0.5678], ["Si", 0.4913, 0.4945, 0.5782], ["Si", 0.67, 0.8384, 0.5806], ["Si", 0.5049, 0.0028, 0.5686], ["Si", 0.6586, 0.3284, 0.5792], ["Si", 0.8304, 0.6644, 0.5804], ["Si", 0.8348, 0.1697, 0.5797], ["C", 0.168, 0.6691, 0.5646], ["C", 0.3364, 0.0025, 0.5627], ["C", 0.1657, 0.1659, 0.5644], ["C", 0.3296, 0.4989, 0.564], ["C", 0.5019, 0.834, 0.5642], ["C", 0.5013, 0.3359, 0.5625], ["C", 0.6632, 0.6666, 0.5662], ["C", 0.8375, 0.002, 0.5661], ["C", 0.6699, 0.1695, 0.5635], ["C", 0.8292, 0.497, 0.566], ["C", 0.0023, 0.8313, 0.5657], ["C", 0.9995, 0.3353, 0.5652], ["Si", 0.1655, 0.666, 0.5249], ["Si", 0.3328, 0.9993, 0.5224], ["Si", 0.1652, 0.1667, 0.5238], ["Si", 0.332, 0.4998, 0.5247], ["Si", 0.5008, 0.8325, 0.5238], ["Si", 0.5015, 0.3354, 0.5231], ["Si", 0.6665, 0.6672, 0.5257], ["Si", 0.8344, 0.9999, 0.5257], ["Si", 0.6689, 0.1684, 0.5236], ["Si", 0.8329, 0.4999, 0.5256], ["Si", 0.9992, 0.8318, 0.5255], ["Si", 0.0001, 0.3342, 0.5253], ["C", 0.1667, 0.5, 0.5111], ["C", 0.3333, 0.8333, 0.5111], ["C", 0.1667, 1.0, 0.5111], ["C", 0.3333, 0.3333, 0.5111], ["C", 0.5, 0.6667, 0.5111], ["C", 0.5, 0.1667, 0.5111], ["C", 0.6667, 0.5, 0.5111], ["C", 0.8333, 0.8333, 0.5111], ["C", 0.6667, 1.0, 0.5111], ["C", 0.8333, 0.3333, 0.5111], ["C", 0.0, 0.6667, 0.5111], ["C", 0.0, 0.1667, 0.5111], ["Si", 0.1667, 0.5, 0.4712], ["Si", 0.3333, 0.8333, 0.4712], ["Si", 0.1667, 1.0, 0.4712], ["Si", 0.3333, 0.3333, 0.4712], ["Si", 0.5, 0.6667, 0.4712], ["Si", 0.5, 0.1667, 0.4712], ["Si", 0.6667, 0.5, 0.4712], ["Si", 0.8333, 0.8333, 0.4712], ["Si", 0.6667, 1.0, 0.4712], ["Si", 0.8333, 0.3333, 0.4712], ["Si", 0.0, 0.6667, 0.4712], ["Si", 0.0, 0.1667, 0.4712], ["C", 0.1667, 0.6667, 0.458], ["C", 0.3333, 0.0, 0.458], ["C", 0.1667, 0.1667, 0.458], ["C", 0.3333, 0.5, 0.458], ["C", 0.5, 0.8333, 0.458], ["C", 0.5, 0.3333, 0.458], ["C", 0.6667, 0.6667, 0.458], ["C", 0.8333, 0.0, 0.458], ["C", 0.6667, 0.1667, 0.458], ["C", 0.8333, 0.5, 0.458], ["C", 0.0, 0.8333, 0.458], ["C", 0.0, 0.3333, 0.458], ["Si", 0.1667, 0.6667, 0.4182], ["Si", 0.3333, 0.0, 0.4182], ["Si", 0.1667, 0.1667, 0.4182], ["Si", 0.3333, 0.5, 0.4182], ["Si", 0.5, 0.8333, 0.4182], ["Si", 0.5, 0.3333, 0.4182], ["Si", 0.6667, 0.6667, 0.4182], ["Si", 0.8333, 0.0, 0.4182], ["Si", 0.6667, 0.1667, 0.4182], ["Si", 0.8333, 0.5, 0.4182], ["Si", 0.0, 0.8333, 0.4182], ["Si", 0.0, 0.3333, 0.4182], ["C", 1.0, 0.5, 0.4051], ["C", 0.1667, 0.8333, 0.4051], ["C", 0.0, 0.0, 0.4051], ["C", 0.1667, 0.3333, 0.4051], ["C", 0.3333, 0.6667, 0.4051], ["C", 0.3333, 0.1667, 0.4051], ["C", 0.5, 0.5, 0.4051], ["C", 0.6667, 0.8333, 0.4051], ["C", 0.5, 1.0, 0.4051], ["C", 0.6667, 0.3333, 0.4051], ["C", 0.8333, 0.6667, 0.4051], ["C", 0.8333, 0.1667, 0.4051], ["Si", 1.0, 0.5, 0.3652], ["Si", 0.1667, 0.8333, 0.3652], ["Si", 0.0, 0.0, 0.3652], ["Si", 0.1667, 0.3333, 0.3652], ["Si", 0.3333, 0.6667, 0.3652], ["Si", 0.3333, 0.1667, 0.3652], ["Si", 0.5, 0.5, 0.3652], ["Si", 0.6667, 0.8333, 0.3652], ["Si", 0.5, 1.0, 0.3652], ["Si", 0.6667, 0.3333, 0.3652], ["Si", 0.8333, 0.6667, 0.3652], ["Si", 0.8333, 0.1667, 0.3652], ["C", 0.1667, 0.6667, 0.3519], ["C", 0.3333, 0.0, 0.3519], ["C", 0.1667, 0.1667, 0.3519], ["C", 0.3333, 0.5, 0.3519], ["C", 0.5, 0.8333, 0.3519], ["C", 0.5, 0.3333, 0.3519], ["C", 0.6667, 0.6667, 0.3519], ["C", 0.8333, 0.0, 0.3519], ["C", 0.6667, 0.1667, 0.3519], ["C", 0.8333, 0.5, 0.3519], ["C", 0.0, 0.8333, 0.3519], ["C", 0.0, 0.3333, 0.3519], ["H", 0.1667, 0.6667, 0.3293], ["H", 0.3333, 0.0, 0.3293], ["H", 0.1667, 0.1667, 0.3293], ["H", 0.3333, 0.5, 0.3293], ["H", 0.5, 0.8333, 0.3293], ["H", 0.5, 0.3333, 0.3293], ["H", 0.6667, 0.6667, 0.3293], ["H", 0.8333, 0.0, 0.3293], ["H", 0.6667, 0.1667, 0.3293], ["H", 0.8333, 0.5, 0.3293], ["H", 0.0, 0.8333, 0.3293], ["H", 0.0, 0.3333, 0.3293], ["Si", 0.9986, 0.5029, 0.9998], ["Si", 0.1632, 0.8347, 0.9998], ["Si", 0.0029, 0.0034, 0.9986], ["Si", 0.1673, 0.3365, 0.0012], ["Si", 0.3349, 0.673, 0.9996], ["Si", 0.3339, 0.1711, 0.0004], ["Si", 0.4989, 0.502, 0.9998], ["Si", 0.6716, 0.8422, 0.9976], ["Si", 0.4973, 0.0014, 0.9997], ["Si", 0.6648, 0.3346, 0.0005], ["Si", 0.8334, 0.6701, 0.0006], ["Si", 0.8349, 0.1727, 0.9993], ["C", 0.1661, 0.6689, 0.0128], ["C", 0.3311, 0.0016, 0.0128], ["C", 0.1684, 0.1702, 0.0136], ["C", 0.334, 0.5056, 0.0132], ["C", 0.5019, 0.8375, 0.0126], ["C", 0.5004, 0.3364, 0.0138], ["C", 0.6664, 0.6709, 0.0122], ["C", 0.836, 0.0062, 0.0124], ["C", 0.6652, 0.1674, 0.0128], ["C", 0.8319, 0.5015, 0.0133], ["C", 0.9996, 0.8351, 0.0135], ["C", 0.0002, 0.3376, 0.0132], ["Si", 0.1665, 0.6669, 0.0528], ["Si", 0.3327, 0.0001, 0.0528], ["Si", 0.1668, 0.1669, 0.053], ["Si", 0.3337, 0.5013, 0.0529], ["Si", 0.5008, 0.8342, 0.0525], ["Si", 0.5001, 0.334, 0.0532], ["Si", 0.6666, 0.6678, 0.0524], ["Si", 0.8337, 0.0011, 0.0523], ["Si", 0.6663, 0.1662, 0.0528], ["Si", 0.833, 0.5002, 0.053], ["Si", 0.0, 0.8338, 0.0529], ["Si", 0.9998, 0.3338, 0.053], ["C", 0.1667, 0.5, 0.0662], ["C", 0.3333, 0.8333, 0.0662], ["C", 0.1667, 1.0, 0.0662], ["C", 0.3333, 0.3333, 0.0662], ["C", 0.5, 0.6667, 0.0662], ["C", 0.5, 0.1667, 0.0662], ["C", 0.6667, 0.5, 0.0662], ["C", 0.8333, 0.8333, 0.0662], ["C", 0.6667, 1.0, 0.0662], ["C", 0.8333, 0.3333, 0.0662], ["C", 0.0, 0.6667, 0.0662], ["C", 0.0, 0.1667, 0.0662], ["Si", 0.1667, 0.5, 0.1061], ["Si", 0.3333, 0.8333, 0.1061], ["Si", 0.1667, 1.0, 0.1061], ["Si", 0.3333, 0.3333, 0.1061], ["Si", 0.5, 0.6667, 0.1061], ["Si", 0.5, 0.1667, 0.1061], ["Si", 0.6667, 0.5, 0.1061], ["Si", 0.8333, 0.8333, 0.1061], ["Si", 0.6667, 1.0, 0.1061], ["Si", 0.8333, 0.3333, 0.1061], ["Si", 0.0, 0.6667, 0.1061], ["Si", 0.0, 0.1667, 0.1061], ["C", 0.1667, 0.6667, 0.1194], ["C", 0.3333, 0.0, 0.1194], ["C", 0.1667, 0.1667, 0.1194], ["C", 0.3333, 0.5, 0.1194], ["C", 0.5, 0.8333, 0.1194], ["C", 0.5, 0.3333, 0.1194], ["C", 0.6667, 0.6667, 0.1194], ["C", 0.8333, 0.0, 0.1194], ["C", 0.6667, 0.1667, 0.1194], ["C", 0.8333, 0.5, 0.1194], ["C", 0.0, 0.8333, 0.1194], ["C", 0.0, 0.3333, 0.1194], ["Si", 0.1667, 0.6667, 0.1591], ["Si", 0.3333, 0.0, 0.1591], ["Si", 0.1667, 0.1667, 0.1591], ["Si", 0.3333, 0.5, 0.1591], ["Si", 0.5, 0.8333, 0.1591], ["Si", 0.5, 0.3333, 0.1591], ["Si", 0.6667, 0.6667, 0.1591], ["Si", 0.8333, 0.0, 0.1591], ["Si", 0.6667, 0.1667, 0.1591], ["Si", 0.8333, 0.5, 0.1591], ["Si", 0.0, 0.8333, 0.1591], ["Si", 0.0, 0.3333, 0.1591], ["C", 1.0, 0.5, 0.1723], ["C", 0.1667, 0.8333, 0.1723], ["C", 0.0, 0.0, 0.1723], ["C", 0.1667, 0.3333, 0.1723], ["C", 0.3333, 0.6667, 0.1723], ["C", 0.3333, 0.1667, 0.1723], ["C", 0.5, 0.5, 0.1723], ["C", 0.6667, 0.8333, 0.1723], ["C", 0.5, 1.0, 0.1723], ["C", 0.6667, 0.3333, 0.1723], ["C", 0.8333, 0.6667, 0.1723], ["C", 0.8333, 0.1667, 0.1723], ["Si", 1.0, 0.5, 0.2122], ["Si", 0.1667, 0.8333, 0.2122], ["Si", 0.0, 0.0, 0.2122], ["Si", 0.1667, 0.3333, 0.2122], ["Si", 0.3333, 0.6667, 0.2122], ["Si", 0.3333, 0.1667, 0.2122], ["Si", 0.5, 0.5, 0.2122], ["Si", 0.6667, 0.8333, 0.2122], ["Si", 0.5, 1.0, 0.2122], ["Si", 0.6667, 0.3333, 0.2122], ["Si", 0.8333, 0.6667, 0.2122], ["Si", 0.8333, 0.1667, 0.2122], ["C", 0.1667, 0.6667, 0.2255], ["C", 0.3333, 0.0, 0.2255], ["C", 0.1667, 0.1667, 0.2255], ["C", 0.3333, 0.5, 0.2255], ["C", 0.5, 0.8333, 0.2255], ["C", 0.5, 0.3333, 0.2255], ["C", 0.6667, 0.6667, 0.2255], ["C", 0.8333, 0.0, 0.2255], ["C", 0.6667, 0.1667, 0.2255], ["C", 0.8333, 0.5, 0.2255], ["C", 0.0, 0.8333, 0.2255], ["C", 0.0, 0.3333, 0.2255], ["H", 0.1667, 0.6667, 0.248], ["H", 0.3333, 0.0, 0.248], ["H", 0.1667, 0.1667, 0.248], ["H", 0.3333, 0.5, 0.248], ["H", 0.5, 0.8333, 0.248], ["H", 0.5, 0.3333, 0.248], ["H", 0.6667, 0.6667, 0.248], ["H", 0.8333, 0.0, 0.248], ["H", 0.6667, 0.1667, 0.248], ["H", 0.8333, 0.5, 0.248], ["H", 0.0, 0.8333, 0.248], ["H", 0.0, 0.3333, 0.248], ["Sr", 0.5898, 0.6736, 0.9302], ["O", 0.7849, 0.6191, 0.7749], ["O", 0.9879, 0.2889, 0.6711], ["Sr", 0.5954, 0.142, 0.7331], ["O", 0.7346, 0.9332, 0.8838], ["Sr", 0.1816, 0.0347, 0.8852], ["Nb", 0.3343, 0.8277, 0.9368], ["O", 0.1034, 0.2522, 0.7219], ["O", 0.6611, 0.3229, 0.9658], ["O", 0.7006, 0.9188, 0.6864], ["O", 0.9395, 0.816, 0.9132], ["O", 0.5699, 0.6461, 0.7219], ["O", 0.4642, 0.4556, 0.6111], ["Sr", 0.9962, 0.879, 0.7865], ["O", 0.8626, 0.5233, 0.9188], ["O", 0.6732, 0.2103, 0.9195], ["Sr", 0.3648, 0.4045, 0.7419], ["O", 0.0594, 0.7761, 0.862], ["Nb", 0.5038, 0.1855, 0.9376], ["O", 0.0276, 0.0021, 0.614], ["Nb", 0.3065, 0.3394, 0.9391], ["O", 0.4318, 0.6872, 0.6697], ["O", 0.854, 0.1724, 0.8221], ["O", 0.2907, 0.1404, 0.7262], ["O", 0.9862, 0.5033, 0.965], ["Nb", 0.5678, 0.3709, 0.6899], ["O", 0.3601, 0.0106, 0.9191], ["O", 0.168, 0.2022, 0.9161], ["O", 0.2151, 0.5455, 0.7207], ["O", 0.014, 0.0025, 0.9655], ["Sr", 0.194, 0.507, 0.6443], ["Sr", 0.8108, 0.3623, 0.6449], ["O", 0.4847, 0.4907, 0.9657], ["O", 0.7325, 0.5376, 0.6761], ["O", 0.4077, 0.373, 0.675], ["O", 0.5854, 0.3825, 0.7288], ["O", 0.0105, 0.129, 0.8677], ["O", 0.2213, 0.8726, 0.6115], ["Nb", 0.9801, 0.7045, 0.9364], ["Nb", 0.6866, 0.4511, 0.7951], ["O", 0.4639, 0.8184, 0.9095], ["Nb", 0.6684, 0.1381, 0.8073], ["O", 0.6646, 0.8514, 0.6146], ["Nb", 0.8584, 0.3489, 0.9365], ["Sr", 0.8995, 0.0511, 0.9295], ["O", 0.3267, 0.7373, 0.8541], ["O", 0.469, 0.3144, 0.9189], ["O", 0.7464, 0.5086, 0.8302], ["Sr", 0.6119, 0.6333, 0.6418], ["O", 0.5462, 0.6649, 0.8688], ["Nb", 0.2087, 0.8159, 0.8386], ["Nb", 0.5343, 0.7741, 0.7021], ["O", 0.3387, 0.6975, 0.9648], ["Sr", 0.1821, 0.3843, 0.878], ["O", 0.1597, 0.3173, 0.6127], ["Nb", 0.3571, 0.2095, 0.8201], ["Nb", 0.1067, 0.0757, 0.7143], ["Sr", 0.4478, 0.8946, 0.6383], ["O", 0.8178, 0.1752, 0.6132], ["Nb", 0.2072, 0.7217, 0.7055], ["O", 0.0922, 0.7643, 0.7256], ["O", 0.9719, 0.324, 0.9127], ["O", 0.8433, 0.199, 0.9647], ["O", 0.5944, 0.0188, 0.7784], ["O", 0.3006, 0.0178, 0.8418], ["O", 0.2019, 0.1209, 0.7976], ["O", 0.7427, 0.3127, 0.783], ["O", 0.4224, 0.8497, 0.719], ["O", 0.6113, 0.9661, 0.8403], ["Sr", 0.2863, 0.2102, 0.6354], ["O", 0.9666, 0.9326, 0.7369], ["O", 0.4783, 0.3772, 0.793], ["O", 0.8582, 0.8852, 0.831], ["O", 0.0476, 0.5525, 0.6842], ["O", 0.8263, 0.6659, 0.6144], ["O", 0.5828, 0.2128, 0.6793], ["O", 0.1754, 0.3391, 0.9669], ["O", 0.0104, 0.517, 0.6138], ["Sr", 0.8016, 0.6815, 0.8655], ["O", 0.3148, 0.2841, 0.8505], ["O", 0.8563, 0.3187, 0.7235], ["O", 0.4772, 0.0006, 0.9647], ["O", 0.3486, 0.6784, 0.6113], ["O", 0.1586, 0.8225, 0.9647], ["O", 0.3448, 0.4936, 0.9171], ["O", 0.0811, 0.0266, 0.6757], ["O", 0.2512, 0.8264, 0.6721], ["Nb", 0.5215, 0.8183, 0.87], ["O", 0.1377, 0.7704, 0.8039], ["Sr", 0.8194, 0.6644, 0.725], ["Sr", 0.0361, 0.7912, 0.6453], ["Sr", 0.8826, 0.0515, 0.6469], ["O", 0.1607, 0.7198, 0.9183], ["O", 0.3515, 0.1874, 0.9657], ["O", 0.6788, 0.8545, 0.9639], ["Nb", 0.0259, 0.377, 0.7064], ["Nb", 0.8407, 0.0272, 0.8488], ["O", 0.6196, 0.2947, 0.6118], ["O", 0.8432, 0.6724, 0.9659], ["O", 0.5443, 0.2012, 0.8217]]}, "structure_after_r2scan": {"lattice_angstrom": [[9.228, 5.328, 0.0], [-9.228, 5.328, 0.0], [0.0, 0.0, 47.467]], "sites_fractional": [["Si", 0.9995, 0.5016, 0.5795], ["Si", 0.1733, 0.8366, 0.5788], ["Si", 0.0008, 0.9944, 0.5797], ["Si", 0.1631, 0.3318, 0.5777], ["Si", 0.332, 0.6657, 0.5778], ["Si", 0.3354, 0.1694, 0.5685], ["Si", 0.4888, 0.491, 0.5784], ["Si", 0.6672, 0.8314, 0.5804], ["Si", 0.5045, 0.0016, 0.5683], ["Si", 0.6627, 0.3302, 0.579], ["Si", 0.8315, 0.6637, 0.5797], ["Si", 0.833, 0.1625, 0.5798], ["C", 0.1669, 0.668, 0.5647], ["C", 0.3357, 0.0012, 0.5627], ["C", 0.1651, 0.1636, 0.5642], ["C", 0.3295, 0.4986, 0.5638], ["C", 0.5018, 0.8328, 0.5644], ["C", 0.5016, 0.3338, 0.5629], ["C", 0.6623, 0.6628, 0.566], ["C", 0.8348, 0.9973, 0.5658], ["C", 0.67, 0.168, 0.5639], ["C", 0.8308, 0.4975, 0.5654], ["C", 0.0021, 0.831, 0.5655], ["C", 0.9966, 0.332, 0.5651], ["Si", 0.165, 0.6656, 0.5251], ["Si", 0.3327, 0.9994, 0.5223], ["Si", 0.1655, 0.1663, 0.5237], ["Si", 0.332, 0.5, 0.5246], ["Si", 0.5009, 0.8325, 0.5237], ["Si", 0.5014, 0.3349, 0.5233], ["Si", 0.6661, 0.6663, 0.5257], ["Si", 0.8338, 0.9988, 0.5256], ["Si", 0.6689, 0.1681, 0.5237], ["Si", 0.8332, 0.4998, 0.5255], ["Si", 0.9993, 0.8315, 0.5254], ["Si", 0.9993, 0.3335, 0.5253], ["C", 0.1667, 0.5, 0.5111], ["C", 0.3333, 0.8333, 0.5111], ["C", 0.1667, 1.0, 0.5111], ["C", 0.3333, 0.3333, 0.5111], ["C", 0.5, 0.6667, 0.5111], ["C", 0.5, 0.1667, 0.5111], ["C", 0.6667, 0.5, 0.5111], ["C", 0.8333, 0.8333, 0.5111], ["C", 0.6667, 1.0, 0.5111], ["C", 0.8333, 0.3333, 0.5111], ["C", 0.0, 0.6667, 0.5111], ["C", 0.0, 0.1667, 0.5111], ["Si", 0.1667, 0.5, 0.4712], ["Si", 0.3333, 0.8333, 0.4712], ["Si", 0.1667, 1.0, 0.4712], ["Si", 0.3333, 0.3333, 0.4712], ["Si", 0.5, 0.6667, 0.4712], ["Si", 0.5, 0.1667, 0.4712], ["Si", 0.6667, 0.5, 0.4712], ["Si", 0.8333, 0.8333, 0.4712], ["Si", 0.6667, 1.0, 0.4712], ["Si", 0.8333, 0.3333, 0.4712], ["Si", 0.0, 0.6667, 0.4712], ["Si", 0.0, 0.1667, 0.4712], ["C", 0.1667, 0.6667, 0.458], ["C", 0.3333, 0.0, 0.458], ["C", 0.1667, 0.1667, 0.458], ["C", 0.3333, 0.5, 0.458], ["C", 0.5, 0.8333, 0.458], ["C", 0.5, 0.3333, 0.458], ["C", 0.6667, 0.6667, 0.458], ["C", 0.8333, 0.0, 0.458], ["C", 0.6667, 0.1667, 0.458], ["C", 0.8333, 0.5, 0.458], ["C", 0.0, 0.8333, 0.458], ["C", 0.0, 0.3333, 0.458], ["Si", 0.1667, 0.6667, 0.4182], ["Si", 0.3333, 0.0, 0.4182], ["Si", 0.1667, 0.1667, 0.4182], ["Si", 0.3333, 0.5, 0.4182], ["Si", 0.5, 0.8333, 0.4182], ["Si", 0.5, 0.3333, 0.4182], ["Si", 0.6667, 0.6667, 0.4182], ["Si", 0.8333, 0.0, 0.4182], ["Si", 0.6667, 0.1667, 0.4182], ["Si", 0.8333, 0.5, 0.4182], ["Si", 0.0, 0.8333, 0.4182], ["Si", 0.0, 0.3333, 0.4182], ["C", 1.0, 0.5, 0.4051], ["C", 0.1667, 0.8333, 0.4051], ["C", 0.0, 0.0, 0.4051], ["C", 0.1667, 0.3333, 0.4051], ["C", 0.3333, 0.6667, 0.4051], ["C", 0.3333, 0.1667, 0.4051], ["C", 0.5, 0.5, 0.4051], ["C", 0.6667, 0.8333, 0.4051], ["C", 0.5, 1.0, 0.4051], ["C", 0.6667, 0.3333, 0.4051], ["C", 0.8333, 0.6667, 0.4051], ["C", 0.8333, 0.1667, 0.4051], ["Si", 1.0, 0.5, 0.3652], ["Si", 0.1667, 0.8333, 0.3652], ["Si", 0.0, 0.0, 0.3652], ["Si", 0.1667, 0.3333, 0.3652], ["Si", 0.3333, 0.6667, 0.3652], ["Si", 0.3333, 0.1667, 0.3652], ["Si", 0.5, 0.5, 0.3652], ["Si", 0.6667, 0.8333, 0.3652], ["Si", 0.5, 1.0, 0.3652], ["Si", 0.6667, 0.3333, 0.3652], ["Si", 0.8333, 0.6667, 0.3652], ["Si", 0.8333, 0.1667, 0.3652], ["C", 0.1667, 0.6667, 0.3519], ["C", 0.3333, 0.0, 0.3519], ["C", 0.1667, 0.1667, 0.3519], ["C", 0.3333, 0.5, 0.3519], ["C", 0.5, 0.8333, 0.3519], ["C", 0.5, 0.3333, 0.3519], ["C", 0.6667, 0.6667, 0.3519], ["C", 0.8333, 0.0, 0.3519], ["C", 0.6667, 0.1667, 0.3519], ["C", 0.8333, 0.5, 0.3519], ["C", 0.0, 0.8333, 0.3519], ["C", 0.0, 0.3333, 0.3519], ["H", 0.1667, 0.6667, 0.3293], ["H", 0.3333, 0.0, 0.3293], ["H", 0.1667, 0.1667, 0.3293], ["H", 0.3333, 0.5, 0.3293], ["H", 0.5, 0.8333, 0.3293], ["H", 0.5, 0.3333, 0.3293], ["H", 0.6667, 0.6667, 0.3293], ["H", 0.8333, 0.0, 0.3293], ["H", 0.6667, 0.1667, 0.3293], ["H", 0.8333, 0.5, 0.3293], ["H", 0.0, 0.8333, 0.3293], ["H", 0.0, 0.3333, 0.3293], ["Si", 0.9985, 0.5008, 0.9998], ["Si", 0.1633, 0.8323, 0.0], ["Si", 0.0027, 0.0007, 0.9989], ["Si", 0.1667, 0.3334, 0.001], ["Si", 0.3343, 0.6703, 0.0], ["Si", 0.3343, 0.1684, 0.0005], ["Si", 0.4978, 0.4985, 0.0001], ["Si", 0.6707, 0.8391, 0.9978], ["Si", 0.4972, 0.9987, 0.9999], ["Si", 0.6653, 0.3322, 0.0006], ["Si", 0.8326, 0.6675, 0.0008], ["Si", 0.8346, 0.1694, 0.9997], ["C", 0.1658, 0.6666, 0.0128], ["C", 0.3311, 0.9994, 0.0128], ["C", 0.1684, 0.1679, 0.0135], ["C", 0.333, 0.5027, 0.013], ["C", 0.5017, 0.8352, 0.0126], ["C", 0.5007, 0.334, 0.0137], ["C", 0.6655, 0.6681, 0.0122], ["C", 0.8357, 0.0035, 0.0125], ["C", 0.6654, 0.1651, 0.0128], ["C", 0.832, 0.4995, 0.0132], ["C", 0.9993, 0.8329, 0.0135], ["C", 0.0003, 0.3355, 0.013], ["Si", 0.1663, 0.6663, 0.0529], ["Si", 0.3325, 0.9996, 0.0529], ["Si", 0.1668, 0.1665, 0.053], ["Si", 0.3333, 0.5008, 0.0529], ["Si", 0.5007, 0.8338, 0.0526], ["Si", 0.5002, 0.3335, 0.0532], ["Si", 0.6663, 0.6671, 0.0525], ["Si", 0.8336, 0.0006, 0.0524], ["Si", 0.6662, 0.1656, 0.0529], ["Si", 0.8329, 0.4997, 0.053], ["Si", 0.0, 0.8334, 0.053], ["Si", 1.0, 0.3336, 0.0529], ["C", 0.1667, 0.5, 0.0662], ["C", 0.3333, 0.8333, 0.0662], ["C", 0.1667, 1.0, 0.0662], ["C", 0.3333, 0.3333, 0.0662], ["C", 0.5, 0.6667, 0.0662], ["C", 0.5, 0.1667, 0.0662], ["C", 0.6667, 0.5, 0.0662], ["C", 0.8333, 0.8333, 0.0662], ["C", 0.6667, 1.0, 0.0662], ["C", 0.8333, 0.3333, 0.0662], ["C", 0.0, 0.6667, 0.0662], ["C", 0.0, 0.1667, 0.0662], ["Si", 0.1667, 0.5, 0.1061], ["Si", 0.3333, 0.8333, 0.1061], ["Si", 0.1667, 1.0, 0.1061], ["Si", 0.3333, 0.3333, 0.1061], ["Si", 0.5, 0.6667, 0.1061], ["Si", 0.5, 0.1667, 0.1061], ["Si", 0.6667, 0.5, 0.1061], ["Si", 0.8333, 0.8333, 0.1061], ["Si", 0.6667, 1.0, 0.1061], ["Si", 0.8333, 0.3333, 0.1061], ["Si", 0.0, 0.6667, 0.1061], ["Si", 0.0, 0.1667, 0.1061], ["C", 0.1667, 0.6667, 0.1194], ["C", 0.3333, 0.0, 0.1194], ["C", 0.1667, 0.1667, 0.1194], ["C", 0.3333, 0.5, 0.1194], ["C", 0.5, 0.8333, 0.1194], ["C", 0.5, 0.3333, 0.1194], ["C", 0.6667, 0.6667, 0.1194], ["C", 0.8333, 0.0, 0.1194], ["C", 0.6667, 0.1667, 0.1194], ["C", 0.8333, 0.5, 0.1194], ["C", 0.0, 0.8333, 0.1194], ["C", 0.0, 0.3333, 0.1194], ["Si", 0.1667, 0.6667, 0.1591], ["Si", 0.3333, 0.0, 0.1591], ["Si", 0.1667, 0.1667, 0.1591], ["Si", 0.3333, 0.5, 0.1591], ["Si", 0.5, 0.8333, 0.1591], ["Si", 0.5, 0.3333, 0.1591], ["Si", 0.6667, 0.6667, 0.1591], ["Si", 0.8333, 0.0, 0.1591], ["Si", 0.6667, 0.1667, 0.1591], ["Si", 0.8333, 0.5, 0.1591], ["Si", 0.0, 0.8333, 0.1591], ["Si", 0.0, 0.3333, 0.1591], ["C", 1.0, 0.5, 0.1723], ["C", 0.1667, 0.8333, 0.1723], ["C", 0.0, 0.0, 0.1723], ["C", 0.1667, 0.3333, 0.1723], ["C", 0.3333, 0.6667, 0.1723], ["C", 0.3333, 0.1667, 0.1723], ["C", 0.5, 0.5, 0.1723], ["C", 0.6667, 0.8333, 0.1723], ["C", 0.5, 1.0, 0.1723], ["C", 0.6667, 0.3333, 0.1723], ["C", 0.8333, 0.6667, 0.1723], ["C", 0.8333, 0.1667, 0.1723], ["Si", 1.0, 0.5, 0.2122], ["Si", 0.1667, 0.8333, 0.2122], ["Si", 0.0, 0.0, 0.2122], ["Si", 0.1667, 0.3333, 0.2122], ["Si", 0.3333, 0.6667, 0.2122], ["Si", 0.3333, 0.1667, 0.2122], ["Si", 0.5, 0.5, 0.2122], ["Si", 0.6667, 0.8333, 0.2122], ["Si", 0.5, 1.0, 0.2122], ["Si", 0.6667, 0.3333, 0.2122], ["Si", 0.8333, 0.6667, 0.2122], ["Si", 0.8333, 0.1667, 0.2122], ["C", 0.1667, 0.6667, 0.2255], ["C", 0.3333, 0.0, 0.2255], ["C", 0.1667, 0.1667, 0.2255], ["C", 0.3333, 0.5, 0.2255], ["C", 0.5, 0.8333, 0.2255], ["C", 0.5, 0.3333, 0.2255], ["C", 0.6667, 0.6667, 0.2255], ["C", 0.8333, 0.0, 0.2255], ["C", 0.6667, 0.1667, 0.2255], ["C", 0.8333, 0.5, 0.2255], ["C", 0.0, 0.8333, 0.2255], ["C", 0.0, 0.3333, 0.2255], ["H", 0.1667, 0.6667, 0.248], ["H", 0.3333, 0.0, 0.248], ["H", 0.1667, 0.1667, 0.248], ["H", 0.3333, 0.5, 0.248], ["H", 0.5, 0.8333, 0.248], ["H", 0.5, 0.3333, 0.248], ["H", 0.6667, 0.6667, 0.248], ["H", 0.8333, 0.0, 0.248], ["H", 0.6667, 0.1667, 0.248], ["H", 0.8333, 0.5, 0.248], ["H", 0.0, 0.8333, 0.248], ["H", 0.0, 0.3333, 0.248], ["Sr", 0.5958, 0.6638, 0.9316], ["O", 0.7745, 0.5438, 0.7757], ["O", 0.0416, 0.2343, 0.6675], ["Sr", 0.5879, 0.0536, 0.7307], ["O", 0.7188, 0.9033, 0.8864], ["Sr", 0.1678, 0.993, 0.8868], ["Nb", 0.3346, 0.8235, 0.9376], ["O", 0.1005, 0.1646, 0.7215], ["O", 0.6631, 0.319, 0.9658], ["O", 0.6715, 0.8088, 0.6847], ["O", 0.9362, 0.7995, 0.9133], ["O", 0.5495, 0.561, 0.7264], ["O", 0.4573, 0.4503, 0.6111], ["Sr", 0.9686, 0.8071, 0.7912], ["O", 0.8598, 0.5129, 0.9184], ["O", 0.6762, 0.2054, 0.9191], ["Sr", 0.3597, 0.3046, 0.7421], ["O", 0.0409, 0.7117, 0.8623], ["Nb", 0.5076, 0.1833, 0.9378], ["O", 0.0169, 0.9974, 0.6136], ["Nb", 0.3058, 0.3305, 0.9396], ["O", 0.4029, 0.5645, 0.6736], ["O", 0.8434, 0.107, 0.8222], ["O", 0.2744, 0.0385, 0.7277], ["O", 0.9861, 0.5009, 0.9647], ["Nb", 0.5589, 0.289, 0.6878], ["O", 0.3651, 0.0072, 0.9191], ["O", 0.178, 0.1865, 0.9157], ["O", 0.1875, 0.469, 0.7228], ["O", 0.0135, 0.9981, 0.9657], ["Sr", 0.1965, 0.4977, 0.642], ["Sr", 0.8181, 0.3313, 0.6443], ["O", 0.4811, 0.4832, 0.9659], ["O", 0.7142, 0.4674, 0.6754], ["O", 0.3854, 0.2763, 0.6811], ["O", 0.5838, 0.2913, 0.7265], ["O", 0.9993, 0.0897, 0.8704], ["O", 0.2197, 0.8754, 0.6118], ["Nb", 0.9786, 0.6919, 0.9373], ["Nb", 0.6763, 0.379, 0.7971], ["O", 0.4534, 0.798, 0.9098], ["Nb", 0.6576, 0.069, 0.8076], ["O", 0.6567, 0.8307, 0.6146], ["Nb", 0.86, 0.3391, 0.9368], ["Sr", 0.899, 0.0411, 0.9298], ["O", 0.3127, 0.6771, 0.8557], ["O", 0.4806, 0.3183, 0.9196], ["O", 0.7305, 0.4444, 0.8321], ["Sr", 0.6219, 0.6038, 0.6423], ["O", 0.5463, 0.6282, 0.8726], ["Nb", 0.1954, 0.7573, 0.8405], ["Nb", 0.5064, 0.6742, 0.7033], ["O", 0.3366, 0.6921, 0.965], ["Sr", 0.1842, 0.3513, 0.8772], ["O", 0.1542, 0.3137, 0.6109], ["Nb", 0.3432, 0.1433, 0.8202], ["Nb", 0.0904, 0.9774, 0.7163], ["Sr", 0.443, 0.8969, 0.6388], ["O", 0.8123, 0.1512, 0.6135], ["Nb", 0.1848, 0.6428, 0.7039], ["O", 0.0756, 0.7151, 0.7172], ["O", 0.9746, 0.3143, 0.913], ["O", 0.8437, 0.1932, 0.9648], ["O", 0.5913, 0.9557, 0.7775], ["O", 0.2885, 0.9605, 0.8442], ["O", 0.1894, 0.0512, 0.7974], ["O", 0.7468, 0.2524, 0.7856], ["O", 0.3999, 0.7647, 0.7171], ["O", 0.5968, 0.9069, 0.8399], ["Sr", 0.2253, 0.1821, 0.6404], ["O", 0.9453, 0.8523, 0.7407], ["O", 0.4686, 0.306, 0.7922], ["O", 0.8509, 0.8278, 0.8372], ["O", 0.0283, 0.4683, 0.6843], ["O", 0.8319, 0.6658, 0.6137], ["O", 0.5743, 0.1334, 0.6738], ["O", 0.1728, 0.3315, 0.9665], ["O", 0.0051, 0.5119, 0.6138], ["Sr", 0.7858, 0.606, 0.8705], ["O", 0.3004, 0.2278, 0.8486], ["O", 0.8443, 0.201, 0.7143], ["O", 0.4787, 0.9962, 0.9647], ["O", 0.3469, 0.6823, 0.6112], ["O", 0.1589, 0.8184, 0.9648], ["O", 0.3409, 0.4803, 0.9167], ["O", 0.0514, 0.9412, 0.6774], ["O", 0.2402, 0.7318, 0.6686], ["Nb", 0.5092, 0.7735, 0.8717], ["O", 0.129, 0.7133, 0.8054], ["Sr", 0.7999, 0.5905, 0.7256], ["Sr", 0.0335, 0.7451, 0.645], ["Sr", 0.8505, 0.9953, 0.6473], ["O", 0.1602, 0.7207, 0.918], ["O", 0.3529, 0.1818, 0.9656], ["O", 0.6781, 0.8494, 0.9639], ["Nb", 0.0319, 0.293, 0.7039], ["Nb", 0.8313, 0.9754, 0.8519], ["O", 0.6393, 0.3072, 0.6122], ["O", 0.8409, 0.6671, 0.966], ["O", 0.5322, 0.1349, 0.8206]]}, "definitions": "The barrier for holes is the channel's valence edge less the insulator's, and that for electrons is the insulator's conduction edge less the channel's. By our own rule, the glass's valence edge passes over one filled level for every 20 anions, which in oxides usually puts it 0.2 to 0.7 eV under the highest, and with nitrogen can put it further. Its conduction edge passes over up to as many empty levels that are spread over fewer than ten atoms.", "run_times": ["r²SCAN and HSE06 on the channel's crystal (8 atoms): 8 s on 16 vCPUs (Intel Xeon).", "melt, quench and vibrations of the glass with PET-MAD, 6 runs (99 atoms): 1,498 to 3,215 s each on 4 vCPUs (AMD EPYC).", "r²SCAN relaxation of the glass in the DFT code, 6 runs (99 atoms): 225 to 737 s each on 16 vCPUs (AMD EPYC, Intel Xeon).", "levels of the glass in the DFT code, once with HSE06 and twice with dielectric-dependent PBE0, 6 runs (99 atoms): 317 to 440 s each on 16 vCPUs (AMD EPYC, Intel Xeon).", "melt and quench of the insulator on the channel with PET-MAD, 10 runs (268 atoms): 671 to 1,529 s each on 16 vCPUs (AMD EPYC, Intel Xeon).", "r²SCAN relaxation of the stack in the DFT code, 10 runs (364 atoms): 271 to 565 s each on 16 vCPUs (AMD EPYC, Intel Xeon)."]}